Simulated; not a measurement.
{"formula": "BaAg5Ga7", "space_group": "Imm2", "property": "relaxed structure and formation energy", "method": {"name": "r²SCAN", "program": "dft", "known_error": "On alloys and other crystals with few anions or none in our tests, it missed measured formation enthalpies by 0.05 eV per atom and volumes by 1.5% on average. Its competing phases and elements may have used any of our builds. Put on one zero, their energies agreed within 0.13 meV per atom in nine of ten, but about one magnetic run in fifty ended in another state."}, "notes": ["A learned potential took the relaxation's first steps, and DFT finished it. No distortion of lower symmetry was looked for, except any that an order of spins or orbitals brings, so the crystal may be unstable against one.", "The hull is built from a list of measured and predicted phases of these elements, in the same method. Most of those were relaxed by a learned potential and then loosely by DFT, which in a few left the potential's cell as it was.", "In our tests the cohesive energies of 22 transition metals missed by 0.4 eV per atom on average, and a compound carries its elements' errors in proportion.", "The states at the Fermi level are averaged over about 0.1 eV.", "A label such as Ag1 counts that element's sites, in the structure's order.", "The formation energy is relative to bcc Ba, fcc Ag and α-Ga.", "Our list of phases has no other structure of this formula, so none was compared."], "values": {"formation_energy_eV_per_atom": -0.113, "energy_above_hull_meV_per_atom": 90, "cohesive_energy_eV_per_atom": 2.9, "band_gap_eV": 0.0, "states_at_fermi_level_per_eV_per_atom": 0.25, "unenhanced_sommerfeld_coefficient_mJ_per_K2_per_mol_of_atoms": 0.59, "density_g_per_cm3": 7.74, "volume_Å3_per_atom": 19.23, "magnetic_order": "none", "dimensions_of_bonding": 3, "is_polar": true, "nearest_neighbours_Å": {"Ga–Ga": 2.66, "Ag–Ga": 2.7, "Ag–Ag": 2.77, "Ba–Ga": 3.38}, "neighbours": {"Ba": "10 Ga at 3.38 to 3.72 Å and 10 Ag (2 at 3.45, 4 at 3.54 and 4 at 3.70 Å)", "Ag1": "4 Ag at 2.83 Å, 6 Ga (2 at 2.91, 2 at 2.94 and 2 at 3.13 Å) and 2 Ba at 3.45 Å", "Ag2": "7 Ga at 2.70 to 3.05 Å, 3 Ag (1 at 2.77 and 2 at 2.83 Å) and 2 Ba at 3.54 and 3.70 Å [icosahedron]", "Ga1": "5 Ga (1 at 2.66, 2 at 2.80 and 2 at 2.96 Å), 4 Ag at 2.93 Å and 1 Ba at 3.39 Å", "Ga2": "3 Ga (1 at 2.66 and 2 at 2.90 Å), 6 Ag (4 at 2.94 and 2 at 3.13 Å) and 1 Ba at 3.39 Å [4 more Ga at 3.34 Å]", "Ga3": "4 Ag at 2.70 Å, 4 Ga (2 at 2.73 and 2 at 2.96 Å) and 2 Ba at 3.72 Å [2 more Ga at 3.38 Å]", "Ga4": "5 Ag (2 at 2.73, 2 at 2.76 and 1 at 2.91 Å), 5 Ga at 2.80 to 3.38 Å and 2 Ba at 3.57 Å", "Ga5": "8 Ga at 2.70 to 3.42 Å, 5 Ag (2 at 2.80, 1 at 2.94 and 2 at 3.05 Å) and 1 Ba at 3.38 Å"}, "lowest_mixture_of_other_formulas": [{"formula": "Ag7Ga2", "space_group": "P-62m", "share_of_atoms": 0.494, "formation_energy_eV_per_atom": -0.014, "structure_is_by_analogy": true}, {"formula": "BaGa4", "space_group": "I4/mmm", "share_of_atoms": 0.385, "formation_energy_eV_per_atom": -0.509, "structure_is_from": "the Materials Project"}, {"formula": "Ga", "share_of_atoms": 0.121}], "energy_above_that_mixture_meV_per_atom": 90}, "structure": {"cell": {"a": 5.605, "b": 9.456, "c": 9.435}, "sites": [["Ba", "2a", 0, 0, 0], ["Ag", "2b", 0, 0.5, 0.2871], ["Ag", "8e", 0.2472, 0.2553, 0.7409], ["Ga", "2a", 0, 0, 0.359], ["Ga", "2a", 0, 0, 0.6405], ["Ga", "2b", 0, 0.5, 0.7592], ["Ga", "4d", 0, 0.2662, 0.4878], ["Ga", "4d", 0, 0.3573, 0.0106]], "relaxed_in": "r²SCAN", "before_relaxation": {"source": "a calculated one from the Alexandria database", "space_group": "Imm2", "cell": {"a": 5.591, "b": 9.694, "c": 9.529}, "sites": [["Ba", "2a", 0, 0, 0], ["Ag", "2b", 0, 0.5, 0.2854], ["Ag", "8e", 0.2486, 0.2549, 0.7432], ["Ga", "2a", 0, 0, 0.3624], ["Ga", "2a", 0, 0, 0.6433], ["Ga", "2b", 0, 0.5, 0.7413], ["Ga", "4d", 0, 0.2762, 0.4904], ["Ga", "4d", 0, 0.3589, 0.0068]]}}, "notes_on_the_results": {"notes": ["No lower state came from starting with parallel spins."]}, "run_times": {"relaxation_and_ground_state": ["The learned potential PET-MAD, first guess at the structure, which DFT may not use (13 atoms): 10 s on 4 vCPUs (AMD EPYC).", "r²SCAN single point, 4 runs (13 atoms): from 18 s (144 k-points, light settings) to 35 s (144 k-points, spin-polarised, light settings) on 4 vCPUs (AMD EPYC), summing to 1.9 min.", "r²SCAN single point (13 atoms, 360 k-points): 37 s on 16 vCPUs (Intel Xeon).", "r²SCAN relaxation (13 atoms, 160 k-points, 6 steps): 21 s on 16 vCPUs (AMD EPYC).", "r²SCAN single point with band energies (13 atoms, 180 k-points, bands at 145 k-points): 33 s on 16 vCPUs (Intel Xeon).", "Together these used 32 vCPU-minutes."]}}